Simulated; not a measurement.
{"formula": "PdAu3", "space_group": "Pm-3m", "property": "relaxed structure and formation energy", "method": {"name": "r²SCAN", "program": "dft", "known_error": "On alloys and other crystals with few anions or none in our tests, it missed measured formation enthalpies by 0.05 eV per atom and volumes by 1.5% on average. Its competing phases and elements may have used any of our builds. Put on one zero, their energies agreed within 0.13 meV per atom in nine of ten, but about one magnetic run in fifty ended in another state."}, "notes": ["A learned potential took the relaxation's first steps, and DFT finished it. No distortion of lower symmetry was looked for, except any that an order of spins or orbitals brings, so the crystal may be unstable against one.", "The values with spin–orbit coupling rest on a further run, with no atom moved. All the others leave it out.", "The hull is built from a list of measured and predicted phases of these elements, in the same method. Most of those were relaxed by a learned potential and then loosely by DFT, which in a few left the potential's cell as it was.", "In our tests the cohesive energies of 22 transition metals missed by 0.4 eV per atom on average, and a compound carries its elements' errors in proportion.", "The states at the Fermi level are averaged over about 0.1 eV.", "The formation energy is relative to fcc Pd (ferromagnetic in r²SCAN, unlike the real metal; the moments lower that metal by about 10 meV per Pd atom) and fcc Au.", "The relaxed crystal is itself among the listed phases, one from the Materials Project."], "structure": {"cell": {"a": 4.067}, "sites": [["Pd", "1a", 0, 0, 0], ["Au", "3c", 0, 0.5, 0.5]], "relaxed_in": "r²SCAN", "before_relaxation": {"source": "a calculated one from the Alexandria database", "space_group": "Pm-3m", "cell": {"a": 4.106}, "sites": [["Pd", "1a", 0, 0, 0], ["Au", "3c", 0, 0.5, 0.5]]}}, "values": {"formation_energy_eV_per_atom": -0.087, "energy_above_hull_meV_per_atom": 7, "cohesive_energy_eV_per_atom": 3.68, "band_gap_eV": 0.0, "states_at_fermi_level_per_eV_per_atom": 0.32, "unenhanced_sommerfeld_coefficient_mJ_per_K2_per_mol_of_atoms": 0.75, "density_g_per_cm3": 17.21, "volume_Å3_per_atom": 16.82, "magnetic_order": "none", "formation_energy_with_spin_orbit_eV_per_atom": -0.094, "band_gap_with_spin_orbit_eV": 0.0, "states_at_fermi_level_with_spin_orbit_per_eV_per_atom": 0.32, "dimensions_of_bonding": 3, "is_polar": false, "nearest_neighbours_Å": {"Pd–Au": 2.88}, "neighbours": {"Pd": "12 Au at 2.88 Å [cuboctahedron]", "Au": "4 Pd at 2.88 Å and 8 Au at 2.88 Å [cuboctahedron]"}, "lowest_mixture_of_other_formulas": [{"formula": "Pd3Au8", "space_group": "C2/m", "share_of_atoms": 0.786, "formation_energy_eV_per_atom": -0.099, "structure_is_from": "Alexandria"}, {"formula": "PdAu5", "space_group": "Cmmm", "share_of_atoms": 0.214, "formation_energy_eV_per_atom": -0.064, "structure_is_from": "Alexandria"}], "energy_above_that_mixture_meV_per_atom": 4}, "measured": ["Measured on PdAu3 (alloy, Fm-3m): formation enthalpy -32 kJ/mol (298 K, direct reaction calorimetry).", "Measured on PdAu3 (alloy, Fm-3m): formation enthalpy -0.082 eV/atom (298 K, direct reaction calorimetry)."], "notes_on_the_results": {"notes": ["The crystal lies 7 meV per atom above another structure of this formula, one built by analogy with a form of PdCu₃, in space group P4/mmm. That structure has a formation energy of −0.094 eV per atom and 16.8 Å³ per atom, and is listed with 28 atoms in its primitive cell. On its own mesh of k-points, that structure's gap is zero in r²SCAN.", "No lower state came from starting with parallel spins."]}, "run_times": {"relaxation_and_ground_state": ["The learned potential PET-MAD, first guess at the structure, which DFT may not use (4 atoms): 11 s on 4 vCPUs (AMD EPYC).", "r²SCAN single point, 4 runs (4 atoms): from 6 s (128 k-points, spin-polarised) to 9 s (500 k-points, spin-polarised, light settings) on 4 vCPUs (Intel Xeon), summing to 28 s.", "r²SCAN relaxation, 2 runs (4 atoms): 6 s (9×9×9 k-mesh, 5 steps) and 27 s (3,456 k-points, 4 steps) on 4 vCPUs (Intel Xeon).", "r²SCAN single point with band energies (4 atoms, 686 k-points, bands at 140 k-points): 8 s on 4 vCPUs (Intel Xeon).", "r²SCAN single point with density of states (4 atoms, 2,048 k-points): 16 s on 4 vCPUs (Intel Xeon).", "r²SCAN+SOC single point with density of states (4 atoms, 2,048 k-points): 11 s on 16 vCPUs (Intel Xeon).", "Together these used 9.3 vCPU-minutes."]}}